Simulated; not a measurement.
{"formula": "Ti9C2O4", "space_group": "P-3c1", "property": "Bader charges", "method": {"name": "r²SCAN, with Bader's analysis of the density", "program": "our DFT code", "known_error": "In our tests on over 100 crystals, our DFT code's and VASP's mean charges of an element differed by 0.01 e in the median, and by about 0.3 e at most, in perchlorates, where our DFT code's match a calculation with all the electrons."}, "notes": ["Sites are numbered by element in the order of the structure's list, and are given only where an element's atoms differ by 0.05 e or more.", "A Bader charge is not an oxidation state: in a salt it's usually smaller, and in an alloy it also counts how the atoms share the space.", "Our own script averages the atoms' charges, and gives any maximum of the density on a bond between two like atoms of a non-metal or metalloid to those atoms.", "Electrons between the atoms, as in an electride, count as an atom's unless the density has a maximum there."], "values": {"mean_charges_e": {"Ti": 1.15, "C": -2.23, "O": -1.48}, "charges_of_unlike_sites_e": {"Ti1": 1.22, "Ti2": 1.12}, "mean_basin_volumes_Å3": {"Ti": 11.5, "C": 13.4, "O": 9.9}}, "structure": {"cell": {"a": 5.211, "c": 14.481}, "sites": [["Ti", "6f", 0.3242, 0, 0.25], ["Ti", "12g", 0.0047, 0.338, 0.5841], ["C", "4c", 0, 0, 0.1601], ["O", "4d", "1/3", "2/3", 0.1708], ["O", "4d", "1/3", "2/3", 0.4944]], "relaxed_in": "r²SCAN", "starting_structure": "a calculated one from the Alexandria database"}, "ground_state": {"method": "r²SCAN", "program": "our DFT code", "energy_above_hull_meV_per_atom": 66, "magnetic_order": "none"}, "run_times": {"this_property": ["Our DFT code, r²SCAN single point with Bader charges (30 atoms, 400 k-points): 38 s on 16 vCPUs (AMD EPYC)."]}}